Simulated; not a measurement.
{"formula": "Sr2UN3", "space_group": "Fddd", "property": "refractive index and optical absorption", "method": {"name": "r²SCAN by independent particles, moved to HSE06's gap, without excitons, local fields, phonons or spin–orbit coupling", "program": "dft", "known_error": "We have no test on magnets, and in our tests on 54 other crystals with direct gaps over 1.2 eV, it missed the refractive index measured below the gap by 3% on average."}, "notes": ["Spin–orbit coupling, which is left out, splits a partly filled f shell, and may change the gap and this spectrum markedly.", "The onsets share the error of HSE06's gap. We have no test on such magnets, and in our tests on four magnetic dioxides of actinides HSE06 missed the measured gap by 0.3 eV on average.", "The remaining notes are on the crystal's structure and ground state.", "A partly filled 5f shell has several states in r²SCAN, and a calculation can end in one that is up to 0.1 eV per atom above the lowest, with another gap and another ranking of the magnetic orders. In our tests against measurement, r²SCAN bound U₂N₃ too strongly, by 0.12 to 0.15 eV per atom, though it had UN's formation energy right.", "The ground state's moments on uranium are the spins alone, without the orbital moments that spin–orbit coupling brings. The real moments on uranium, and their order, may be quite different, or they may vanish.", "r²SCAN puts the filled 5f levels of uranium too high and the empty ones too low, so the real gap may be much wider than r²SCAN's.", "With spin–orbit coupling a gap in r²SCAN is usually too narrow, so it needn't be nearer the real one than the gap without.", "r²SCAN can choose the wrong magnetic order, or give one to a crystal that really has none."], "caution": "Some of these results are doubtful; see the notes after them.", "structure": {"origin_choice": 2, "cell": {"a": 7.291, "b": 10.301, "c": 21.591}, "sites": [["Sr", "16g", 0.125, 0.125, 0.0428], ["Sr", "16g", 0.125, 0.125, 0.374], ["U", "16g", 0.125, 0.125, 0.5413], ["N", "16e", 0.4246, 0.125, 0.125], ["N", "32h", 0.1014, 0.3521, 0.7184]], "relaxed_in": "r²SCAN", "starting_structure": "a guess, made by putting other elements into another crystal's structure, and relaxing or resizing it with learned potentials"}, "values": {"refractive_index_at_long_wavelengths": 2.45, "electronic_permittivity": 6.0, "refractive_index_at_589_nm": 2.63, "refractive_index_at_589_nm_by_polarisation": {"along a": 2.62, "along b": 2.62, "along c": 2.66}, "birefringence_at_long_wavelengths": 0.055, "birefringence_at_589_nm": 0.041, "abbe_number": null, "onset_of_direct_absorption_at_1_per_μm_eV": 2.24, "onset_above_band_gap_eV": 0.05, "onset_of_direct_absorption_at_10_per_μm_eV": 3.71, "direct_absorption_at_589_nm_per_μm": 0, "efficiency_of_an_ideal_solar_cell_0.5_μm_thick_by_direct_absorption_percent": 16.7}, "ground_state": {"method": "r²SCAN", "program": "dft", "energy_above_hull_meV_per_atom": 0, "magnetic_order": "antiferromagnetic"}, "notes_on_the_results": {"notes": ["Every transition is moved up by 1.47 eV, which makes the least direct gap 2.19 eV, as in HSE06. That is also its band gap.", "The transition across r²SCAN's least direct gap, at Γ, is weak: its Kane energy 2|p|²/m is 0.04 eV, as a mean over polarisations (0.02 along a, 0.09 along b and 0.00 along c). That is summed over the 2 transitions within about 0.03 eV of the lowest. No transition at that point up to 3.0 eV higher has a mean Kane energy of 1 eV.", "Some polarisation reaches 1 per μm at 2.22 eV, and at 2.31 eV all of them do, a spread of 0.09 eV. By axis, it is first reached at 2.23 eV along a, 2.22 eV along b and 2.31 eV along c.", "Up to 9 eV, the mean ε₂, smoothed by 0.1 eV, has peaks of 0.93 at 2.9 eV, 6.6 at 4.6 eV and 7.4 at 6.3 eV.", "The mean index rises by 0.1077 from 656 to 486 nm, for an Abbe number of 15.2, which doesn't count, since the crystal absorbs at or near those wavelengths.", "Sunlight (AM1.5G) offers 10.8 mA/cm² above the band gap of 2.19 eV, of which a film 500 nm thick on a mirror, with no reflection at its front, absorbs 9.6. With only the radiative loss of a perfect absorber with that gap, a film's efficiency would be 16.7%. That is as uncertain as the absorption near the edge.", "The shift exceeds the gap that it corrects, so the strength of the absorption near the edge is uncertain. Where that absorption is strong, the index is uncertain too, even at long wavelengths. In a magnet one shift for all transitions is crude, and those within an ion's own shell, which colour many such crystals, are missing. With uranium, spin–orbit coupling could lower the edge by anything from almost nothing to about 1.2 eV, and no value from this spectrum is corrected for that. If p, d or f levels of uranium form a band edge, spin–orbit coupling mixes them, which can brighten a weak or forbidden transition, though not one that parity forbids, and can shrink the spread between polarisations. r²SCAN misplaces the f levels of uranium, so the transitions from or to them are unreliable."]}, "run_times": {"this_property": ["HSE06 single point with band energies, 2 runs (24 atoms, 25 k-points, bands at 4 k-points, spin-polarised): 7.7 to 8.6 min each on 16 vCPUs.", "PBEsol+U single point, 2 runs (24 atoms, 9 k-points, spin-polarised): 43 to 53 s each on 4 vCPUs (AMD EPYC).", "PBEsol+U search for the lowest filling of the orbitals (24 atoms, 9 k-points, spin-polarised, light settings): 44 s on 4 vCPUs (AMD EPYC).", "r²SCAN single point with independent-particle optics, 2 runs (24 atoms, 96 k-points, spin-polarised): 2.4 min (1 k-point for the optics, 121 empty bands) and 22 min (170 empty bands, k·p interpolation between the k-points) on 16 vCPUs.", "Together these used 11 vCPU-hours."]}}